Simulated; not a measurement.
{"property": "hyperfine couplings of a paramagnetic defect, as ESR and ENDOR would see them", "host": "α-Al₂O₃", "formula": "Al2O3", "defect": "F on a site of O next to N on a site of O", "symbol": "F_O–N_O", "charge": -1, "spin_S": "1/2", "method": "Every coupling is calculated by DFT, and not measured, in the plane-wave PAW program VASP 6.6.1 (a patched build), with the tensors as in Szász, Hornos, Marsman and Gali (Phys. Rev. B 88, 075202). Each is under its method's name: the screened hybrid HSE06; DD-PBE0, an unscreened hybrid with a share of 1/ε∞ = 0.322 of exact exchange (with ε∞ from r²SCAN in our DFT code); the meta-GGA r²SCAN; or the GGA PBEsol. With less exact exchange a trapped carrier tends to spread further. The cell has 190 sites, on r²SCAN's lattice from our DFT code, with the Γ point alone, a cutoff of 400 eV and the PAW files Al_GW, F, N and O. The starting structure and the spin came from an earlier search over sites, shapes and spins, in r²SCAN and HSE06 in our DFT code. HSE06 relaxed it at that spin, aiming at forces under 0.05 eV/Å. Each method was then made self-consistent at that one structure and spin, from HSE06's orbitals. The contact term includes VASP's perturbative term for the core's polarisation at F, N and O, which VASP finds with a GGA's potential in every method. It leaves out the frozen core's polarisation at Al. The calculation is scalar-relativistic, with no spin–orbit coupling, and so has no g shift and no orbital term. It has no vibrations either. Nuclear spins, moments and abundances are from EasySpin's table, after Stone (IAEA INDC(NDS)-0658 and 0650).", "lab_check": "For nuclei other than transition-metal guests' own, the method passed its check against 73 measured couplings of 45 centres: HSE06's median error in a coupling's size was 7%, with 65 within 30%. DD-PBE0's was 7%, r²SCAN's 10% and PBEsol's 19%. HSE06's median error in 16 measured quadrupole couplings' sizes was 8%, and 58 of 71 centres had the point group of their source's model. Signs weren't checked, and many of the measured values were read from abstracts or from others' tables. Another 8 measured centres have no finished calculation.", "known_error": "In tests in HSE06 on a few centres, the largest coupling of the atom with the most spin changed by up to 7% in a cell twice as large (5 centres, in SiC, AlN, Si₃N₄ and HfO₂), by up to 3% with a higher cutoff and finer grids (9 centres), and by under 1% when relaxed further (10). In the first two of those tests, weaker couplings changed by up to 11% and 6%. All of those were at the Γ point. For five more centres in smaller cells of InGaZnO₄, In₂O₃ and ZnO, three of them at a mean-value point, the higher cutoff and finer grids changed none by over 4%. In narrower gaps the spin reaches further, and the errors are larger: for Se⁺ in Si, in PBEsol, 512 sites on a mesh changed the nearest Si's coupling by about 20%, and a weaker one by over a factor of two. Each PAW file was tested on a few small radicals or free ions, against all-electron X2C in PySCF in the same functional, with the coupling's operator by our own code. Each isotope below has VASP's error in a for the worst test with s-like spin, and for the worst with pure p or d spin, whose a comes from polarisation alone, where there was such a test. Those errors are percentages of the all-electron HSE06 value, and a positive one lies on the side away from zero. With p or d spin, much of r²SCAN's and PBEsol's difference from HSE06 in a is this error in the core's treatment, so b and the atoms' spins compare the functionals more fairly. The field gradients weren't tested in that way. Quadrupole couplings of B, Zn, Ga, Ge and In may be somewhat off. Searching 61 defects again, with three times the random moves, found a lower state at 7 of their 183 stable charges (4%).", "definitions": "Couplings are for H = S·A·I, with the state's whole spin S, and include the sign of the isotope's magnetic moment. The isotropic part a is the contact term. The axial part b is half of the dipolar principal value of largest size, so an axial tensor has a + 2b along its axis and a − b across it. At g = 2, 28.0 MHz splits a line by 1 mT. Vzz is the electric field gradient's principal value of largest size, and η is |Vxx − Vyy|/|Vzz|. In the methods other than HSE06, b and Vzz are from the principal values whose axes lie nearest to HSE06's. An atom's spin is the net spin, in electrons, of all the space that is nearer to it than to any other atom, so a vacancy's is shared among its neighbours. The parts by angular momentum are those within its PAW sphere, which misses much of a diffuse orbital and can take in some of a neighbour's. Places are in Å from the defect's middle. They and the axes are in the Cartesian frame of the primitive cell below. A small v is a vacancy.", "notes": ["In the search this charge was never the lowest, at any Fermi level in the gap, so it would be seen only out of equilibrium, as after light or irradiation.", "The quadrupole coupling of Al may be somewhat too small, through its PAW file."], "structure_in_HSE06": {"in_words": "One F lies 0.45 Å from a 4-fold site of O, with 3 Al at 1.75 to 2.10 Å. One N lies on a 4-fold site of O, with 4 Al at 1.83 to 1.90 Å. Those two atoms are 2.62 Å apart.", "atoms_as_element_x_y_z_spin": ["F -1.22 0.48 -0.04 0.15", "N 1.22 -0.48 0.04 0.02", "Al -2.68 0.87 -0.91 0.01", "Al 2.17 0.87 -0.75 0.00", "Al 2.19 -1.84 0.82 0.01", "Al -0.05 -0.49 1.41 0.02", "Al -0.12 -0.57 -1.30 0.00", "O -0.93 -1.86 0.00 0.00", "O -1.82 -0.40 -2.19 0.00", "Al -0.06 2.39 0.86 0.42", "O -3.52 -0.52 0.00 0.00", "O -1.78 -0.60 2.18 0.00"]}, "spin_on_all_atoms_by_element": {"HSE06": {"Al": 0.51, "F": 0.15, "N": 0.02, "O": 0.33}, "DD-PBE0": {"Al": 0.51, "F": 0.15, "N": 0.02, "O": 0.32}, "r²SCAN": {"Al": 0.51, "F": 0.14, "N": 0.02, "O": 0.33}, "PBEsol": {"Al": 0.48, "F": 0.12, "N": 0.02, "O": 0.39}}, "isotopes": {"¹⁹F": {"I": "1/2", "γ/2π_MHz/T": 40.078, "natural_abundance_percent": 100.0, "tests_on_radicals": {"with s-like spin": {"all_electron_a_in_HSE06_MHz": 999, "VASP's_error_percent": {"HSE06": -1, "r²SCAN": 7, "PBEsol": 0}}, "with pure p spin": {"all_electron_a_in_HSE06_MHz": 153, "VASP's_error_percent": {"HSE06": 32, "r²SCAN": 205, "PBEsol": 59}}, "VASP's_error_in_b_in_HSE06_percent": 1}}, "¹⁴N": {"I": "1", "γ/2π_MHz/T": 3.078, "Q_barn": 0.02044, "natural_abundance_percent": 99.632, "tests_on_radicals": {"with s-like spin": {"all_electron_a_in_HSE06_MHz": 127, "VASP's_error_percent": {"HSE06": 2, "r²SCAN": 13, "PBEsol": 5}}, "with pure p spin": {"all_electron_a_in_HSE06_MHz": 26.2, "VASP's_error_percent": {"HSE06": 6, "r²SCAN": 67, "PBEsol": 22}}, "VASP's_error_in_b_in_HSE06_percent": 3}}, "²⁷Al": {"I": "5/2", "γ/2π_MHz/T": 11.103, "Q_barn": 0.1466, "natural_abundance_percent": 100.0, "tests_on_radicals": {"with s-like spin": {"all_electron_a_in_HSE06_MHz": 640, "VASP's_error_percent": {"HSE06": -1, "r²SCAN": -5, "PBEsol": 0}}, "with pure p spin": {"all_electron_a_in_HSE06_MHz": -118, "VASP's_error_percent": {"HSE06": 4, "r²SCAN": 11, "PBEsol": -4}}, "VASP's_error_in_b_in_HSE06_percent": 0}}, "¹⁷O": {"I": "5/2", "γ/2π_MHz/T": -5.774, "Q_barn": -0.0256, "natural_abundance_percent": 0.038, "tests_on_radicals": {"with s-like spin": {"all_electron_a_in_HSE06_MHz": -275, "VASP's_error_percent": {"HSE06": 3, "r²SCAN": 15, "PBEsol": 6}}, "with pure p spin": {"all_electron_a_in_HSE06_MHz": -58.8, "VASP's_error_percent": {"HSE06": 5, "r²SCAN": 69, "PBEsol": 19}}, "VASP's_error_in_b_in_HSE06_percent": 2}}}, "about_the_shells": "No symmetry was imposed on the runs. The approximate point group has those of the crystal's operations that keep the nearby atoms within 0.07 Å (0.2 Å in a flexible network, if its bonds match), and the main spins and their couplings within 15%, in HSE06 or on a mesh if one was run. Spins and tensors are averaged over it, since the supercell and its k-point often have less symmetry than the defect. Where they split like nuclei by more than that, the group found is too low. A shell is the nuclei of one element that lie about as far from the defect's middle and whose principal values match within about 5% of the largest, by symmetry or by chance. Its values are their mean, and its place, neighbours and axis are those of one of them. Only the defect's own atoms, those with the most spin and the most strongly coupled are given, and none that lies nearly as close to the defect's image in the next cell. The values are for one frozen structure, whose spin can be gathered on fewer atoms than ESR finds. A real centre that hops or tunnels between like distortions shows their average, and one on another of the host's sites may differ.", "approximate_point_group": "C1", "shells": [{"nucleus": "¹⁹F", "count": 1, "role": "the defect's own", "place_Å": "-1.22 0.48 -0.04", "from_the_nearest_atom_with_the_most_spin_Å": 2.41, "neighbours": "3 Al at 1.75 to 2.10 Å", "spin_on_each_atom": {"HSE06": 0.147, "DD-PBE0": 0.153, "r²SCAN": 0.142, "PBEsol": 0.117}, "spin_in_its_sphere_in_HSE06": {"s": 0.017, "p": 0.034}, "isotropic_a_MHz": {"HSE06": 1853, "DD-PBE0": 1898, "r²SCAN": 1804, "PBEsol": 1563}, "core's_part_of_a_in_HSE06_MHz": -27.9, "axial_b_MHz": {"HSE06": 95.3, "DD-PBE0": 101, "r²SCAN": 94.7, "PBEsol": 71.0}, "principal_values_in_HSE06_MHz": [2044, 1761, 1755], "axis_of_b_in_HSE06": "0.55 0.80 0.25"}, {"nucleus": "¹⁴N", "count": 1, "role": "the defect's own", "place_Å": "1.22 -0.48 0.04", "from_the_nearest_atom_with_the_most_spin_Å": 3.24, "neighbours": "4 Al at 1.83 to 1.90 Å", "spin_on_each_atom": {"HSE06": 0.023, "DD-PBE0": 0.023, "r²SCAN": 0.022, "PBEsol": 0.02}, "spin_in_its_sphere_in_HSE06": {"s": 0.004, "p": 0.008}, "isotropic_a_MHz": {"HSE06": 12.4, "DD-PBE0": 11.9, "r²SCAN": 12.7, "PBEsol": 13.6}, "core's_part_of_a_in_HSE06_MHz": -0.35, "axial_b_MHz": {"HSE06": 0.77, "DD-PBE0": 0.8, "r²SCAN": 0.8, "PBEsol": 0.6}, "principal_values_in_HSE06_MHz": [14.0, 11.7, 11.7], "axis_of_b_in_HSE06": "-0.58 0.80 0.17", "quadrupole_coupling_eQVzz/h_MHz": {"HSE06": -0.66, "DD-PBE0": -0.66, "r²SCAN": -0.62, "PBEsol": -0.6}, "η_in_HSE06": 0.49}, {"nucleus": "²⁷Al", "count": 1, "role": "the one with the most spin in HSE06", "place_Å": "-0.06 2.39 0.86", "neighbours": "5 O at 1.87 to 2.11 Å", "spin_on_each_atom": {"HSE06": 0.418, "DD-PBE0": 0.435, "r²SCAN": 0.411, "PBEsol": 0.319}, "spin_in_its_sphere_in_HSE06": {"s": 0.167, "p": 0.085, "d": 0.009}, "isotropic_a_MHz": {"HSE06": 1621, "DD-PBE0": 1679, "r²SCAN": 1545, "PBEsol": 1263}, "axial_b_MHz": {"HSE06": 34.3, "DD-PBE0": 36.3, "r²SCAN": 34.4, "PBEsol": 24.5}, "principal_values_in_HSE06_MHz": [1690, 1588, 1586], "axis_of_b_in_HSE06": "0.35 0.80 0.48", "quadrupole_coupling_eQVzz/h_MHz": {"HSE06": -8.52, "DD-PBE0": -9.58, "r²SCAN": -8.81, "PBEsol": -3.61}, "η_in_HSE06": 0.56}, {"nucleus": "¹⁷O", "count": 1, "place_Å": "1.62 2.46 0.04", "from_the_nearest_atom_with_the_most_spin_Å": 1.87, "neighbours": "4 Al at 1.86 to 1.90 Å", "spin_on_each_atom": {"HSE06": 0.061, "DD-PBE0": 0.063, "r²SCAN": 0.059, "PBEsol": 0.049}, "spin_in_its_sphere_in_HSE06": {"s": 0.011, "p": 0.029}, "isotropic_a_MHz": {"HSE06": -108, "DD-PBE0": -109, "r²SCAN": -106, "PBEsol": -96.9}, "core's_part_of_a_in_HSE06_MHz": 3.35, "axial_b_MHz": {"HSE06": -6.68, "DD-PBE0": -7.07, "r²SCAN": -6.5, "PBEsol": -4.91}, "principal_values_in_HSE06_MHz": [-122, -102, -101], "axis_of_b_in_HSE06": "0.94 0.32 -0.04", "quadrupole_coupling_eQVzz/h_MHz": {"HSE06": -1.96, "DD-PBE0": -2.0, "r²SCAN": -1.86, "PBEsol": -1.68}, "η_in_HSE06": 0.99}, {"nucleus": "¹⁷O", "count": 1, "place_Å": "-1.09 3.73 0.05", "from_the_nearest_atom_with_the_most_spin_Å": 1.88, "neighbours": "4 Al at 1.83 to 1.95 Å", "spin_on_each_atom": {"HSE06": 0.055, "DD-PBE0": 0.057, "r²SCAN": 0.052, "PBEsol": 0.046}, "spin_in_its_sphere_in_HSE06": {"s": 0.01, "p": 0.024}, "isotropic_a_MHz": {"HSE06": -99.7, "DD-PBE0": -98.8, "r²SCAN": -98.1, "PBEsol": -94.9}, "core's_part_of_a_in_HSE06_MHz": 2.7, "axial_b_MHz": {"HSE06": -5.72, "DD-PBE0": -6.07, "r²SCAN": -5.54, "PBEsol": -4.22}, "principal_values_in_HSE06_MHz": [-111, -94.1, -93.9], "axis_of_b_in_HSE06": "-0.39 0.92 -0.02", "quadrupole_coupling_eQVzz/h_MHz": {"HSE06": 2.57, "DD-PBE0": 2.62, "r²SCAN": 2.43, "PBEsol": 2.26}, "η_in_HSE06": 0.3}, {"nucleus": "¹⁷O", "count": 1, "place_Å": "0.59 1.00 2.31", "from_the_nearest_atom_with_the_most_spin_Å": 2.11, "neighbours": "4 Al at 1.82 to 2.11 Å", "spin_on_each_atom": {"HSE06": 0.048, "DD-PBE0": 0.05, "r²SCAN": 0.046, "PBEsol": 0.04}, "spin_in_its_sphere_in_HSE06": {"s": 0.009, "p": 0.023}, "isotropic_a_MHz": {"HSE06": -89.6, "DD-PBE0": -88.8, "r²SCAN": -89.4, "PBEsol": -84.0}, "core's_part_of_a_in_HSE06_MHz": 2.57, "axial_b_MHz": {"HSE06": -5.32, "DD-PBE0": -5.63, "r²SCAN": -5.03, "PBEsol": -3.96}, "principal_values_in_HSE06_MHz": [-100, -84.5, -84.1], "axis_of_b_in_HSE06": "0.37 -0.29 0.88", "quadrupole_coupling_eQVzz/h_MHz": {"HSE06": 2.25, "DD-PBE0": 2.26, "r²SCAN": 2.16, "PBEsol": 2.11}, "η_in_HSE06": 0.4}, {"nucleus": "¹⁷O", "count": 1, "place_Å": "-1.62 2.29 2.24", "from_the_nearest_atom_with_the_most_spin_Å": 2.09, "neighbours": "4 Al at 1.84 to 2.09 Å", "spin_on_each_atom": {"HSE06": 0.036, "DD-PBE0": 0.036, "r²SCAN": 0.034, "PBEsol": 0.031}, "spin_in_its_sphere_in_HSE06": {"s": 0.006, "p": 0.017}, "isotropic_a_MHz": {"HSE06": -62.2, "DD-PBE0": -60.4, "r²SCAN": -61.8, "PBEsol": -64.4}, "core's_part_of_a_in_HSE06_MHz": 1.94, "axial_b_MHz": {"HSE06": -3.97, "DD-PBE0": -4.2, "r²SCAN": -3.78, "PBEsol": -2.97}, "principal_values_in_HSE06_MHz": [-70.1, -58.3, -58.2], "axis_of_b_in_HSE06": "-0.45 0.31 0.84", "quadrupole_coupling_eQVzz/h_MHz": {"HSE06": 2.55, "DD-PBE0": 2.59, "r²SCAN": 2.37, "PBEsol": 2.21}, "η_in_HSE06": 0.5}, {"nucleus": "¹⁷O", "count": 1, "place_Å": "0.74 0.88 -2.16", "from_the_nearest_atom_with_the_most_spin_Å": 3.46, "neighbours": "4 Al at 1.82 to 2.01 Å", "spin_on_each_atom": {"HSE06": 0.021, "DD-PBE0": 0.022, "r²SCAN": 0.02, "PBEsol": 0.019}, "spin_in_its_sphere_in_HSE06": {"s": 0.002, "p": 0.004}, "isotropic_a_MHz": {"HSE06": -22.2, "DD-PBE0": -20.7, "r²SCAN": -22.9, "PBEsol": -27.8}, "core's_part_of_a_in_HSE06_MHz": 0.3, "axial_b_MHz": {"HSE06": -1.17, "DD-PBE0": -1.26, "r²SCAN": -1.3, "PBEsol": -0.8}, "principal_values_in_HSE06_MHz": [-24.6, -21.1, -21.0], "axis_of_b_in_HSE06": "-0.46 0.43 0.78", "quadrupole_coupling_eQVzz/h_MHz": {"HSE06": 1.98, "DD-PBE0": 1.99, "r²SCAN": 1.86, "PBEsol": 1.77}, "η_in_HSE06": 0.39}], "agreement_between_methods": {"about": "Each is against HSE06. The overlap is 1 − Σ|s − s′|/Σ(|s| + |s′|) over all atoms, and is 1 where their spins are the same. The counts and the mean are over the shells above that have a principal value of 5 MHz or more in HSE06, and the mean is of the changes' sizes, in the principal value whose axis lies nearest to that of HSE06's largest.", "DD-PBE0": {"overlap_of_the_atoms'_spins": 0.97, "shells_with_the_same_sign_of_a": "8 of 8", "same_strongest_shell": true, "mean_change_in_the_largest_principal_value_percent": 2}, "r²SCAN": {"overlap_of_the_atoms'_spins": 0.97, "shells_with_the_same_sign_of_a": "8 of 8", "same_strongest_shell": true, "mean_change_in_the_largest_principal_value_percent": 2}, "PBEsol": {"overlap_of_the_atoms'_spins": 0.83, "shells_with_the_same_sign_of_a": "8 of 8", "same_strongest_shell": true, "mean_change_in_the_largest_principal_value_percent": 12}}, "host_crystal": {"space_group": "R-3c", "primitive_cell_Å": ["-4.7596 0.0000 0.0000", "2.3798 -4.1219 0.0000", "-2.3798 1.3740 4.3321"], "supercell_matrix": [[-2, -3, -1], [0, 2, -1], [3, 0, -1]], "nearest_image_Å": 12.7}, "run_times": ["a rough start in PBEsol or PBEsol+U, an HSE06 relaxation, and the couplings in HSE06 and then in the three other methods, in VASP (190 atoms): 3,709 s on 16 vCPUs (Intel Xeon)."]}